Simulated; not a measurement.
{"formula": "MgAu5Sb", "space_group": "P4/mmm", "property": "relaxed structure and formation energy", "method": {"name": "r²SCAN", "program": "dft", "known_error": "On alloys and other crystals with few anions or none in our tests, it missed measured formation enthalpies by 0.05 eV per atom and volumes by 1.5% on average. Its competing phases and elements may have used any of our builds. Put on one zero, their energies agreed within 0.13 meV per atom in nine of ten, but about one magnetic run in fifty ended in another state."}, "notes": ["A learned potential took the relaxation's first steps, and DFT finished it. No distortion of lower symmetry was looked for, except any that an order of spins or orbitals brings, so the crystal may be unstable against one.", "The values with spin–orbit coupling rest on a further run, with no atom moved. All the others leave it out.", "The hull is built from a list of measured and predicted phases of these elements, in the same method. Most of those were relaxed by a learned potential and then loosely by DFT, which in a few left the potential's cell as it was.", "In our tests the cohesive energies of 22 transition metals missed by 0.4 eV per atom on average, and a compound carries its elements' errors in proportion.", "The states at the Fermi level are averaged over about 0.1 eV.", "A label such as Au1 counts that element's sites, in the structure's order.", "The formation energy is relative to hcp Mg, fcc Au and rhombohedral Sb.", "Our list of phases has no other structure of this formula, so none was compared."], "structure": {"cell": {"a": 4.085, "c": 8.237}, "sites": [["Mg", "1a", 0, 0, 0], ["Au", "1c", 0.5, 0.5, 0], ["Au", "4i", 0, 0.5, 0.2498], ["Sb", "1d", 0.5, 0.5, 0.5]], "relaxed_in": "r²SCAN", "before_relaxation": {"source": "a calculated one from the Alexandria database", "space_group": "P4/mmm", "cell": {"a": 4.176, "c": 8.16}, "sites": [["Mg", "1a", 0, 0, 0], ["Au", "1c", 0.5, 0.5, 0], ["Au", "4i", 0, 0.5, 0.2505], ["Sb", "1d", 0.5, 0.5, 0.5]]}}, "values": {"formation_energy_eV_per_atom": -0.183, "energy_above_hull_meV_per_atom": 69, "cohesive_energy_eV_per_atom": 3.24, "band_gap_eV": 0.0, "states_at_fermi_level_per_eV_per_atom": 0.38, "unenhanced_sommerfeld_coefficient_mJ_per_K2_per_mol_of_atoms": 0.89, "density_g_per_cm3": 13.66, "volume_Å3_per_atom": 19.63, "magnetic_order": "none", "formation_energy_with_spin_orbit_eV_per_atom": -0.184, "band_gap_with_spin_orbit_eV": 0.0, "states_at_fermi_level_with_spin_orbit_per_eV_per_atom": 0.39, "dimensions_of_bonding": 3, "is_polar": false, "nearest_neighbours_Å": {"Au–Au": 2.89, "Mg–Au": 2.89, "Au–Sb": 2.9}, "neighbours": {"Mg": "12 Au (4 at 2.89 and 8 at 2.90 Å) [cuboctahedron]", "Au1": "4 Mg at 2.89 Å and 8 Au at 2.90 Å [cuboctahedron]", "Au2": "6 Au (4 at 2.89 and 2 at 2.90 Å), 2 Mg at 2.90 Å and 2 Sb at 2.90 Å", "Sb": "8 Au at 2.90 Å"}, "lowest_mixture_of_other_formulas": [{"formula": "Mg2Au9", "space_group": "C2/m", "share_of_atoms": 0.786, "formation_energy_eV_per_atom": -0.304, "structure_is_by_analogy": true}, {"formula": "AuSb2", "space_group": "Pa-3", "share_of_atoms": 0.214, "formation_energy_eV_per_atom": -0.059, "structure_is_from": "the Materials Project"}], "energy_above_that_mixture_meV_per_atom": 69}, "notes_on_the_results": {"notes": ["No lower state came from starting with parallel or opposed spins."]}, "run_times": {"relaxation_and_ground_state": ["The learned potential PET-MAD, first guess at the structure, which DFT may not use (7 atoms): 13 s on 4 vCPUs (AMD EPYC).", "r²SCAN single point, 11 runs: from 7 s (7 atoms, 216 k-points, light settings) to 29 s (14 atoms, 144 k-points, spin-polarised, light settings) on 4 vCPUs (AMD EPYC), summing to 2.6 min.", "r²SCAN single point (14 atoms, 144 k-points, spin-polarised, light settings): 11 s on 16 vCPUs (AMD EPYC).", "r²SCAN relaxation (7 atoms, 294 k-points, 6 steps): 21 s on 4 vCPUs (AMD EPYC).", "r²SCAN relaxation (7 atoms, 648 k-points, 7 steps): 12 s on 16 vCPUs (AMD EPYC).", "r²SCAN single point with band energies (7 atoms, 300 k-points, bands at 160 k-points): 18 s on 4 vCPUs (AMD EPYC).", "r²SCAN single point with density of states (7 atoms, 128 k-points, 1,024-point k-mesh for the density of states): 18 s on 4 vCPUs (AMD EPYC).", "r²SCAN+SOC single point with density of states (7 atoms, 128 k-points, 1,024-point k-mesh for the density of states): 9 s on 16 vCPUs (AMD EPYC).", "Together these used 24 vCPU-minutes."]}}